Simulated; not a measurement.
{"formula": "Rb6AgCl8", "space_group": "R-3", "property": "relaxed structure and formation energy", "method": {"name": "r²SCAN+rVV10", "program": "dft"}, "notes": ["A learned potential took the relaxation's first steps, and DFT finished it. No distortion of lower symmetry was looked for, except any that an order of spins or orbitals brings, so the crystal may be unstable against one.", "The hull is built from a list of measured and predicted phases of these elements, in the same method. Most of those were relaxed by a learned potential and then loosely by DFT, which in a few left the potential's cell as it was.", "In our tests the cohesive energies of 22 transition metals missed by 0.4 eV per atom on average, and a compound carries its elements' errors in proportion.", "The states at the Fermi level are averaged over about 0.1 eV.", "A label such as Cl1 counts that element's sites, in the structure's order.", "The formation energy is relative to bcc Rb, fcc Ag and Cl₂ molecules.", "Our list of phases has no other structure of this formula, so none was compared.", "Without a U, r²SCAN+rVV10 can turn an insulating oxide or halide with moments into a metal.", "r²SCAN+rVV10 can give a metal moments that are too large, or that the real one lacks, and can choose the wrong order."], "caution": "Some of these results are doubtful; see the notes after them.", "values": {"formation_energy_eV_per_atom": -1.908, "energy_above_hull_meV_per_atom": 69, "cohesive_energy_eV_per_atom": 3.15, "band_gap_eV": 0.0, "states_at_fermi_level_per_eV_per_atom": 0.74, "unenhanced_sommerfeld_coefficient_mJ_per_K2_per_mol_of_atoms": 1.75, "density_g_per_cm3": 3.18, "volume_Å3_per_atom": 31.5, "magnetic_order": "ferromagnetic", "kind_of_order_is_decided_in_this_method": false, "net_moment_μB_per_formula_unit": 1.0, "dimensions_of_bonding": 3, "is_polar": false, "nearest_neighbours_Å": {"Ag–Cl": 2.65, "Rb–Cl": 3.21}, "neighbours": {"Rb": "7 Cl at 3.21 to 3.49 Å", "Ag": "6 Cl at 2.65 Å [AgCl₆ octahedron]", "Cl1": "6 Rb (3 at 3.24 and 3 at 3.28 Å)", "Cl2": "1 Ag at 2.65 Å and 5 Rb at 3.21 to 3.49 Å"}, "shortest_distances_of_other_pairs_Å": {"Rb–Rb": 3.62}, "lowest_mixture_of_other_formulas": [{"formula": "RbCl", "space_group": "Pm-3m", "share_of_atoms": 0.667, "formation_energy_eV_per_atom": -2.282, "structure_is_from": "the Materials Project"}, {"formula": "RbAgCl3", "space_group": "Pm-3m", "share_of_atoms": 0.333, "formation_energy_eV_per_atom": -1.366, "structure_is_from": "the Materials Project"}], "energy_above_that_mixture_meV_per_atom": 69}, "structure": {"cell": {"a": 9.363, "c": 18.67}, "sites": [["Rb", "18f", 0.0201, 0.4063, 0.9187], ["Ag", "3a", 0, 0, 0], ["Cl", "6c", 0, 0, 0.3468], ["Cl", "18f", 0.0094, 0.237, 0.0808]], "relaxed_in": "r²SCAN+rVV10", "before_relaxation": {"source": "a calculated one from the Alexandria database", "space_group": "R-3", "cell": {"a": 9.666, "c": 19.096}, "sites": [["Rb", "18f", 0.0219, 0.3999, 0.9199], ["Ag", "3a", 0, 0, 0], ["Cl", "6c", 0, 0, 0.3449], ["Cl", "18f", 0.0117, 0.2348, 0.081]]}}, "notes_on_the_results": {"notes": ["The RbCl in the mixture lies 5 meV per atom below its usual form, which is in space group Fm-3m (COD 9009736).", "The magnetic order is undecided, since the lowest states are too close to rank with confidence. The spins lie 8.2 Å or more apart and hardly couple, so they would be paramagnetic at all but the lowest temperatures.", "The Ag ions lie on a symmetry axis and, by a rough count from the net moment, may have their d level partly filled. Uniform strains that split it led to no clearly lower state, but no run started from a Jahn–Teller distortion that alternates from ion to ion. So r²SCAN+rVV10 could have missed a gap that needs such a distortion, or an order of the orbitals or charges.", "Any gap is under 0.05 eV. Its Fermi level lies less than 0.1 eV above a gap of about 0.4 eV, with 1 electron between them for every 15 atoms, and less than 0.1 eV below a gap of about 4.3 eV, with 1 hole between them for every 15 atoms."], "on_the_method": {"known_error": "On compounds with a large volume per atom in our tests, it missed measured formation enthalpies by 0.06 eV per atom and volumes by 1.7% on average. Its competing phases and elements may have used any of our builds. Put on one zero, their energies agreed within 0.13 meV per atom in nine of ten, but about one magnetic run in fifty ended in another state."}}, "run_times": {"relaxation_and_ground_state": ["The learned potential PET-MAD, first guess at the structure, which DFT may not use (15 atoms): 11 s on 4 vCPUs (AMD EPYC).", "r²SCAN+rVV10 single point, 2 runs (15 atoms): 10 s (4×4×4 k-mesh, light settings) and 24 s (3×3×3 k-mesh, spin-polarised) on 4 vCPUs (Intel Xeon).", "r²SCAN+rVV10 single point, 9 runs (spin-polarised): from 6 s (15 atoms, 50 k-points, light settings) to 80 s (30 atoms, 108 k-points) on 16 vCPUs (Intel Xeon), summing to 4.1 min.", "r²SCAN+rVV10 relaxation (15 atoms, 80 k-points, spin-polarised, 4 steps): 26 s on 16 vCPUs (Intel Xeon).", "r²SCAN+rVV10 single point with band energies, 2 runs (15 atoms, 6×6×6 k-mesh, spin-polarised): 28 s (bands at 31 k-points) and 39 s (bands at 103 k-points) on 16 vCPUs (Intel Xeon).", "Together these used 94 vCPU-minutes."]}}